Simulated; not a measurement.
{"formula": "VCuSb", "space_group": "P4/nmm", "property": "relaxed structure and formation energy", "method": {"name": "r²SCAN", "program": "dft", "known_error": "On magnetic metals in our tests, it missed measured formation enthalpies by 0.08 eV per atom and volumes by 2% on average. Its competing phases and elements may have used any of our builds. Put on one zero, their energies agreed within 0.13 meV per atom in nine of ten, but about one magnetic run in fifty ended in another state."}, "notes": ["A learned potential took the relaxation's first steps, and DFT finished it. No distortion of lower symmetry was looked for, except any that an order of spins or orbitals brings, so the crystal may be unstable against one.", "The values with spin–orbit coupling rest on a further run, with no atom moved and the spins started along c. All the others leave it out.", "The hull is built from a list of measured and predicted phases of these elements, in the same method. Most of those were relaxed by a learned potential and then loosely by DFT, which in a few left the potential's cell as it was.", "In our tests the cohesive energies of 22 transition metals missed by 0.4 eV per atom on average, and a compound carries its elements' errors in proportion.", "The states at the Fermi level are averaged over about 0.1 eV.", "The formation energy is relative to bcc V, fcc Cu and rhombohedral Sb.", "Our list of phases has no other structure of this formula, so none was compared."], "caution": "Some of these results are doubtful; see the notes after them.", "values": {"formation_energy_eV_per_atom": -0.14, "energy_above_hull_meV_per_atom": 44, "cohesive_energy_eV_per_atom": 3.84, "band_gap_eV": 0.0, "states_at_fermi_level_per_eV_per_atom": 0.59, "unenhanced_sommerfeld_coefficient_mJ_per_K2_per_mol_of_atoms": 1.39, "density_g_per_cm3": 7.84, "volume_Å3_per_atom": 16.69, "magnetic_order": "antiferromagnetic", "kind_of_order_is_decided_in_this_method": true, "net_moment_μB_per_formula_unit": 0.0, "formation_energy_with_spin_orbit_eV_per_atom": -0.137, "band_gap_with_spin_orbit_eV": 0.0, "states_at_fermi_level_with_spin_orbit_per_eV_per_atom": 0.6, "dimensions_of_bonding": 3, "is_polar": false, "nearest_neighbours_Å": {"V–Cu": 2.69, "Cu–Sb": 2.7}, "neighbours": {"V": "4 Cu at 2.69 Å, 4 V at 2.76 Å and 4 Sb at 2.80 Å [cuboctahedron]", "Cu": "4 V at 2.69 Å and 5 Sb (1 at 2.70 and 4 at 2.77 Å)", "Sb": "5 Cu (1 at 2.70 and 4 at 2.77 Å) and 4 V at 2.80 Å"}, "shortest_distances_of_other_pairs_Å": {"Sb–Sb": 3.75, "Cu–Cu": 3.91}, "lowest_mixture_of_other_formulas": [{"formula": "VSb", "space_group": "Cmcm", "share_of_atoms": 0.667, "formation_energy_eV_per_atom": -0.275, "structure_is_from": "the Materials Project"}, {"formula": "Cu", "share_of_atoms": 0.333}], "energy_above_that_mixture_meV_per_atom": 44}, "structure": {"origin_choice": 2, "cell": {"a": 3.907, "c": 6.559}, "sites": [["V", "2a", 0.75, 0.25, 0], ["Cu", "2c", 0.25, 0.25, 0.2824], ["Sb", "2c", 0.25, 0.25, 0.6936]], "relaxed_in": "r²SCAN", "before_relaxation": {"source": "a calculated one from the Alexandria database", "space_group": "P4/nmm", "origin_choice": 2, "cell": {"a": 3.89, "c": 6.595}, "sites": [["V", "2a", 0.75, 0.25, 0], ["Cu", "2c", 0.25, 0.25, 0.2821], ["Sb", "2c", 0.25, 0.25, 0.693]]}}, "notes_on_the_results": {"notes": ["Only some starts reach its moments, and DFT often gives such a metal moments that the real one lacks, so this one's may not be real."]}, "run_times": {"relaxation_and_ground_state": ["The learned potential PET-OMat, first guess at the structure, which DFT may not use (6 atoms): 13 s on 4 vCPUs (AMD EPYC).", "r²SCAN single point, 14 runs: from 7 s (6 atoms, 432 k-points, light settings) to 28 s (6 atoms, 968 k-points, spin-polarised) on 4 vCPUs (AMD EPYC), summing to 3.2 min.", "r²SCAN single point, 6 runs (spin-polarised): from 11 s (12 atoms, 216 k-points, light settings) to 23 s (12 atoms, 484 k-points) on 16 vCPUs (AMD EPYC), summing to 94 s.", "r²SCAN relaxation, 2 runs (6 atoms, 384 k-points, 6 steps): 13 to 14 s each on 4 vCPUs (AMD EPYC).", "r²SCAN relaxation, 3 runs (spin-polarised): from 16 s (6 atoms, 384 k-points, 6 steps) to 28 s (12 atoms, 484 k-points, 5 steps) on 16 vCPUs (AMD EPYC), summing to 60 s.", "r²SCAN single point with band energies (6 atoms, 968 k-points, bands at 209 k-points, spin-polarised): 14 s on 16 vCPUs (AMD EPYC).", "r²SCAN single point with density of states (6 atoms, 216 k-points, 1,728-point k-mesh for the density of states, spin-polarised): 33 s on 4 vCPUs (AMD EPYC).", "r²SCAN+SOC single point with density of states (6 atoms, 216 k-points, 1,728-point k-mesh for the density of states): 23 s on 16 vCPUs (AMD EPYC).", "Together these used 69 vCPU-minutes."]}}